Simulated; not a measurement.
{"formula": "C11H11NO2", "space_group": "P2_1", "property": "spin–orbit splittings at the band edges", "method": {"name": "r²SCAN with spin–orbit coupling", "program": "dft", "known_error": "In our tests on 11 semiconductors with no atom heavier than tellurium, r²SCAN's split-off energies were typically 5% under the measured ones (in Carrier and Wei, arXiv:cond-mat/0403409), while its gaps are usually too narrow, and its spin splittings have had only one test against measurement (Sakano et al., arXiv:1205.3005)."}, "notes": ["The bands, and so the gap, were made self-consistent with spin–orbit coupling, with no atom moved.", "Coordinates of k are in the reciprocal axes of the conventional cell.", "The remaining notes are on the crystal's structure and ground state.", "In a crystal of molecules, the gap in r²SCAN+rVV10 was typically 35 to 45% narrower than by G₀W₀ in our tests."], "structure": {"cell": {"a": 6.554, "b": 6.891, "c": 10, "beta": 103.51}, "sites": [["C", "2a", -0.003, 0, 0.4288], ["C", "2a", 0.0966, 0.0049, 0.5673], ["C", "2a", 0.1114, 0.0319, 0.3299], ["C", "2a", 0.1909, 0.9277, 0.91], ["C", "2a", 0.3116, 0.0424, 0.6104], ["C", "2a", 0.3249, 0.0717, 0.3716], ["C", "2a", 0.3316, 0.2029, 0.8359], ["C", "2a", 0.3439, 0.8544, 0.8308], ["C", "2a", 0.3444, 0.5517, 0.2054], ["C", "2a", 0.4174, 0.035, 0.7637], ["C", "2a", 0.424, 0.0791, 0.5108], ["H", "2a", 0.0043, 0.9762, 0.6423], ["H", "2a", 0.0348, 0.0255, 0.2213], ["H", "2a", 0.1067, 0.2107, 0.9583], ["H", "2a", 0.1693, 0.4679, 0.602], ["H", "2a", 0.2701, 0.7428, 0.7584], ["H", "2a", 0.2796, 0.4332, 0.255], ["H", "2a", 0.2792, 0.5426, 0.0948], ["H", "2a", 0.2963, 0.6902, 0.2411], ["H", "2a", 0.4166, 0.0918, 0.2954], ["H", "2a", 0.4096, 0.6104, 0.4595], ["H", "2a", 0.4736, 0.7855, 0.9039], ["O", "2a", 0.0804, 0.8315, 0.9668], ["O", "2a", 0.3743, 0.3737, 0.8328], ["N", "2a", 0.1963, 0.127, 0.9096]], "relaxed_in": "r²SCAN+rVV10", "starting_structure": "a measured one from the Crystallography Open Database"}, "values": {"r²SCAN_gap_without_the_coupling_eV": 3.97, "r²SCAN_gap_with_the_coupling_eV": 3.97, "valence_top_at": "near k = (0.08, 0, −0.17)", "conduction_bottom_at": "near k = (0.5, 0.29, 0)", "valence_spin_splitting_meV": 0, "conduction_spin_splitting_meV": 0}, "ground_state": {"method": "r²SCAN+rVV10", "program": "dft", "energy_above_hull_meV_per_atom": 147, "magnetic_order": "none"}, "notes_on_the_results": {"notes": ["Without the coupling, neither edge is a threefold level that lies clear of the other bands, so no split-off energy is given.", "Spins at the valence edge: the band's two branches lie within 1 meV of each other. The edge lies 0.119 Å⁻¹ from Γ, where time reversal makes them meet, and 1.3 meV higher than the band there. That is more than the splitting, so the edge has been moved by something else, and no linear coefficient describes it.", "Spins at the conduction edge: the band's two branches lie within 1 meV of each other. The edge lies 0.190 Å⁻¹ from the zone-boundary point k = (0.5, 0.5, 0), where time reversal makes them meet, and 39 meV lower than the band there. That is more than the splitting, so the edge has been moved by something else, and no linear coefficient describes it."]}, "run_times": {"this_property": ["r²SCAN single point, 2 runs (50 atoms): 8 s (24 k-points) and 20 s (90 k-points) on 16 vCPUs (AMD EPYC).", "r²SCAN single point with band energies, 3 runs (50 atoms, 24 k-points): from 13 s (bands at 16 k-points) to 24 s (bands at 82 k-points) on 16 vCPUs (AMD EPYC), summing to 58 s.", "r²SCAN+SOC single point with band energies (50 atoms, 24 k-points, with a search for the band edges over many further k-points): 68 s on 16 vCPUs (AMD EPYC).", "Together these used 41 vCPU-minutes."]}}